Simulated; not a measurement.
{"formula": "Cu2ZnGeS4", "space_group": "Pmn2_1", "property": "lattice thermal conductivity", "of": {"temperature_K": 600}, "method": {"name": "the phonons' Boltzmann equation with three-phonon, four-phonon and isotope scattering, and wave-like tunnelling between branches, on forces from r²SCAN", "program": "The DFT code, phono3py 4.13 and FourPhonon 1.3, with our own scripts for the force constants", "known_error": "In our test of r²SCAN near 300 K on 7 crystals with such strongly damped phonons, it was typically a factor of 1.4 from the measured value, and mostly too low."}, "notes": ["The crystal is taken as perfectly ordered, and any mixing of its elements on one kind of site, as in a solid solution, would usually lower the conductivity, and greatly if their masses differ widely.", "The conductivity is a mean over directions, for the perfect lattice as it is at 0 K, whether or not that survives to this temperature.", "The force constants were fitted to the forces in 86 randomly displaced supercells, with Born charges found by perturbation theory with r²SCAN.", "The strongest bonds set the cubic forces' share, which says little of a loosely held atom.", "The carriers' medians are weighted by the heat that each mode carries, and that of the free path needn't be the product of the other two. These medians follow whichever modes still carry the heat, so more scattering can raise them.", "Branches are counted from the lowest at each wavevector.", "The phonons' mesh has 441 wavevectors, and a listed mode's share of the heat is that of all its equivalent wavevectors together. The modes nearest Γ also stand for the longer waves that the mesh misses, so their shares, and those of the lowest frequencies, depend on the mesh. The four-phonon rates are sampled at random, so the lifetime and share of a mode that is scattered mostly that way can be far off.", "Tunnelling between branches is in the conductivity, and is left out of the shares of the heat and of the medians.", "The grains' walls are taken to scatter every phonon. The values by axis within one grain have the bulk crystal's tunnelling.", "An element's sites are numbered in the order in which the structure lists them.", "Wavevectors q are in the reciprocal axes of the conventional cell.", "The remaining notes are on the crystal's structure and ground state.", "A real form can lie above another if it is made at high pressure or temperature. DFT can also misrank two forms, as r²SCAN puts rutile above anatase, and hcp Co above bcc.", "r²SCAN puts Cu's and Ag's filled d levels too high, so such a compound's gap is typically 0.6 to 1.1 eV too narrow, and can close."], "caution": "Some of these results are doubtful; see the notes after them.", "structure": {"cell": {"a": 7.414, "b": 6.482, "c": 6.17}, "sites": [["Cu", "4b", 0.2492, 0.17, 0], ["Zn", "2a", 0, 0.3437, 0.4924], ["Ge", "2a", 0, 0.6672, 0.9924], ["S", "2a", 0, 0.341, 0.8723], ["S", "2a", 0, 0.678, 0.3571], ["S", "4b", 0.2441, 0.8379, 0.8686]], "relaxed_in": "r²SCAN", "starting_structure": "a calculated one from the Materials Project"}, "values": {"conductivity_W_per_m_K": 3.8, "conductivity_by_axis_W_per_m_K": {"a": 3.9, "b": 3.4, "c": 4.0}, "isotopically_pure_conductivity_W_per_m_K": 3.8, "conductivity_in_100_nm_grains_W_per_m_K": 2.2, "conductivity_by_axis_within_one_100_nm_grain_W_per_m_K": {"a": 2.3, "b": 1.9, "c": 2.3}, "frequency_below_which_heat_is_carried_in_100_nm_grains_cm-1": {"50%": 50, "90%": 96}, "percent_of_heat_by_the_lowest_three_branches_in_100_nm_grains": 82, "lattice_thermal_diffusivity_mm2_per_s": 1.7, "isochoric_heat_capacity_MJ_per_m3_K": 2.18, "heat_carriers": {"median_free_path_nm": 75, "median_speed_km_per_s": 2.6, "median_lifetime_ps": 25, "percent_of_heat_capacity_that_carries_half_the_heat": 0.41}, "frequency_below_which_heat_is_carried_cm-1": {"50%": 40, "90%": 71}, "percent_of_heat_by_frequency_cm-1": {"0 to 20": 13, "20 to 40": 35, "40 to 60": 35, "60 to 80": 10, "80 to 100": 2, "100 to 120": 1, "over 120": 4}, "percent_of_heat_by_branch": {"1": 35, "2": 34, "3": 21, "4": 2, "5": 1, "6": 1, "7 to 48": 7}, "modes_that_carry_the_most_heat": [{"branch": 3, "at": "q = (0, 0, 1/9)", "equivalent_wavevectors": 2, "frequency_cm-1": 37, "speed_km_per_s": 6.0, "lifetime_ps": 32, "percent_of_heat": 3.3}, {"branch": 2, "at": "q = (0, 0, 1/9)", "equivalent_wavevectors": 2, "frequency_cm-1": 15, "speed_km_per_s": 2.5, "lifetime_ps": 190, "percent_of_heat": 3.2}, {"branch": 3, "at": "q = (1/7, 0, 1/9)", "equivalent_wavevectors": 4, "frequency_cm-1": 46, "speed_km_per_s": 5.1, "lifetime_ps": 22, "percent_of_heat": 3.1}, {"branch": 3, "at": "q = (1/7, 0, 0)", "equivalent_wavevectors": 2, "frequency_cm-1": 35, "speed_km_per_s": 5.2, "lifetime_ps": 36, "percent_of_heat": 3.0}, {"branch": 3, "at": "q = (0, 1/7, 0)", "equivalent_wavevectors": 2, "frequency_cm-1": 39, "speed_km_per_s": 5.2, "lifetime_ps": 29, "percent_of_heat": 3.0}, {"branch": 1, "at": "q = (1/7, 0, 0)", "equivalent_wavevectors": 2, "frequency_cm-1": 17, "speed_km_per_s": 2.6, "lifetime_ps": 130, "percent_of_heat": 2.9}, {"branch": 2, "at": "q = (1/7, 0, 0)", "equivalent_wavevectors": 2, "frequency_cm-1": 18, "speed_km_per_s": 2.8, "lifetime_ps": 100, "percent_of_heat": 2.6}, {"branch": 2, "at": "q = (1/7, 1/7, 1/9)", "equivalent_wavevectors": 8, "frequency_cm-1": 35, "speed_km_per_s": 2.9, "lifetime_ps": 28, "percent_of_heat": 2.5}], "heat_capacity_weighted_anharmonic_linewidth_percent_of_frequency": 5.9, "cubic_forces_at_classical_thermal_displacements_percent_of_harmonic": 30, "four_phonon_percent_of_heat_carrying_phonons_scattering": 23, "tunnelling_percent_of_conductivity": 6}, "ground_state": {"method": "r²SCAN", "program": "dft", "energy_above_hull_meV_per_atom": 6, "magnetic_order": "none"}, "notes_on_the_results": {"notes": ["The conductivity would be 30% higher without four-phonon scattering, and unchanged in the relaxation-time approximation.", "Our own correction for the longest sound waves, which phono3py's mesh samples poorly, gives 18% of the conductivity.", "Tunnelling isn't calculated again for the mean values without four-phonon scattering, with one isotope of each element and in grains, but is held at 0.24 W/(m K).", "By the fitted force constants, the lowest optical mode at Γ is 63 cm⁻¹, moving the atoms mostly along a, with 78% of its kinetic energy on Cu and 22% on S (11% on S1 and 10% on S2); and the lowest mode of the waves that double the cell, at q = (0, 1/2, 0), is 52 cm⁻¹, moving the atoms mostly along a, with 34% of its kinetic energy on Cu, 27% on S (14% on S3), 21% on Zn and 19% on Ge.", "At 600 K its phonons are strongly damped. Heat then also shifts their frequencies, which is left out, and can change the value by a third or more.", "A separate calculation of its harmonic spectrum, by frozen waves, found no imaginary mode at its own wavevectors.", "The remaining notes are on the crystal's structure and ground state.", "The crystal lies 6 meV per atom above another structure of this formula, one from our own calculations in space group I-4."]}, "run_times": {"this_property": ["Drawing of randomly displaced supercells: 2 s on 4 vCPUs (Intel Xeon).", "r²SCAN single point, 90 runs: from 10 s (64 atoms, 4 k-points) to 37 s (80 atoms, 12 k-points) on 16 vCPUs (AMD EPYC), summing to 31 min.", "r²SCAN DFPT permittivity and Born charges with their ground state (16 atoms, 96 k-points, 294-point k-mesh for the density and further k-points of its own for the field's response): 2.2 min on 16 vCPUs (AMD EPYC).", "phono3py and FourPhonon, phonon Boltzmann transport with three-phonon scattering and randomly sampled four-phonon processes, after a fit of force constants to given forces (16 atoms, 441 three-phonon q-points): 3.1 min on 16 vCPUs (Intel Xeon).", "Together these used 9.6 vCPU-hours."]}}